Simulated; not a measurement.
{"formula": "Rb2PdF6", "space_group": "Fm-3m", "property": "point defect", "of": {"defect": "F vacancy"}, "method": {"name": "r²SCAN supercell at one k-point, searched from several starting structures in PBEsol, corrected for its size, and set against HSE06's band edges", "program": "VASP 6.6.1, with our DFT code for the band edges and the permittivity, our DFT code for the search for higher spins, and pydefect 0.10.1 for the correction", "known_error": "Seven anion vacancies' levels were 0.6 eV from measured ones on average; formation energies were 0.5 eV off for Schottky and Frenkel pairs, nearly all in halides, and a like calculation of neutral oxygen vacancies was 0.8 eV off."}, "notes": ["Charges from +1 to −1 were calculated, in a supercell of 54 atoms whose images lie 10.5 Å apart. There, at one mean-value k-point, away from Γ, VASP relaxed five defect structures with PBEsol, and then, with r²SCAN, the best at each charge that the defect held. A relaxation stops, often at its first step in the second functional, once it is predicted to gain under 4 meV more in the first or 8 meV in the second, and that gain is counted. One that runs out of steps may have up to 50 meV left. The size correction (after Kumagai and Oba) uses a static permittivity of 4.9.", "F₂ is taken as no richer than at 1000 K and 1 bar, and all else is at 0 K.", "The remaining notes are on the crystal's structure and ground state.", "In our tests on compounds of Rh, Ir, Pd, Pt or Au with oxygen or a halogen, the gap in r²SCAN was typically 30 to 50% narrower than HSE06's, which may itself be too wide."], "caution": "Some of these results are doubtful; see the notes after them.", "structure": {"cell": {"a": 8.538}, "sites": [["Rb", "8c", 0.25, 0.25, 0.25], ["Pd", "4a", 0, 0, 0], ["F", "24e", 0.2246, 0, 0]], "relaxed_in": "r²SCAN", "starting_structure": "a calculated one from the Materials Project"}, "values": {"host_band_gap_eV": 4.61, "stable_charges": null, "transition_levels": [{"charges": "+1/0", "above_valence_band_eV": null, "below_conduction_band_eV": null}, {"charges": "0/-1", "above_valence_band_eV": 4.33, "below_conduction_band_eV": 0.28}], "formation_energy_with_fermi_level_at_valence_band_top_eV": {"+1": null, "0": 0.71, "-1": 5.04}, "formation_energy_with_fermi_level_in_mid_gap_eV": 0.71, "growth_for_these_energies": {"favours_the_defect": "most", "chemical_potentials_from_elements_at_0_K_eV": {"F": -2.21}, "in_equilibrium_with": ["solid Rb₂PdF₄ from OQMD"]}, "opposite_growth": {"chemical_potentials_from_elements_at_0_K_eV": {"F": -1.09}, "in_equilibrium_with": ["F₂ gas at 1000 K and 1 bar"], "adds_to_formation_energy_eV": 1.12}, "unpaired_electrons": {"+1": 0, "0": 1, "-1": 0}}, "ground_state": {"method": "r²SCAN", "program": "our DFT code", "energy_above_hull_meV_per_atom": 0, "magnetic_order": "none"}, "notes_on_the_results": {"notes": ["Aligned by the mean electrostatic potential, HSE06's valence-band top lies 1.32 eV below r²SCAN's, and its conduction-band bottom 0.54 eV above r²SCAN's, whose gap is 2.75 eV with the supercell's settings. Unless it is said below, a deep level stays put while those edges move, so its depth changes by that edge's shift.", "At a charge of +1, its nearest Pd (at first 1.92 Å away) moves about 0.05 Å inwards. At a charge of 0, with one unpaired electron and 68% of the atoms' spin on one Pd, its nearest Pd (at first 1.92 Å away) moves about 0.15 Å inwards. At a charge of −1, its nearest Pd (at first 1.92 Å away) moves about 0.3 Å inwards.", "Where a closed shell's last filled and first empty orbitals lay close in energy and were at least partly localised, our DFT code relaxed it in r²SCAN both without spin and as a triplet. For the charge of +1, where they lay 0.10 eV apart, the triplet lies 0.19 eV higher than the closed shell. For the charge of −1, where they lay 0.17 eV apart, the triplet puts an electron into the conduction band, and so isn't counted as a state of the defect; its total energy is 0.22 eV higher than the closed shell's. No state with opposed spins and no net moment was sought.", "The following capture's numbers are only for information, and aren't settled, since the energy of one of its two charges isn't. At a charge of +1 the defect can capture an electron from the conduction-band bottom, which frees 3.21 eV. The energy that the atoms then give to phonons is too sensitive to the small forces that were left on the initial structure, so it isn't given, and nor is what follows from it. Any error in HSE06's gap passes into these energies. The electron is taken from its band's edge, though by this method it first traps itself in this crystal, by 1.33 eV, which would lower the zero-phonon line by as much.", "This method gives each carrier all of its band edge's move from r²SCAN to HSE06, or none of it, though a carrier may really take a part. Carriers that several atoms near the defect share are given none, which may leave the calculated state too low at a charge of +1. So the energy at a charge of +1 turns on that, and isn't settled. That leaves the list of stable charges and the level (+1/0) unsettled.", "These numbers aren't settled, and are only for information. The charges that came out stable are +1, 0 and −1. With the Fermi level at the valence-band top, the formation energy came out at −0.69 eV at a charge of +1. Counted from the valence-band top, the runs put the level (+1/0) at 1.40 eV.", "The level (0/−1) lies inside r²SCAN's own conduction band, and would leave the gap if it moved with that edge to HSE06's. By this method, the last electron at a charge of −1 is bound hardly more deeply, if at all, than one that traps itself in the perfect crystal, which gains 1.33 eV with its self-interaction avoided. So it may belong or pass to the host, and that charge may not be stable. In such a compound of Pd, HSE06's gap may be too wide as well as too narrow, and the levels' depths err with it. The edges' error also passes into the formation energies of charged states, and of those with a shallow or localised carrier.", "Another form of this crystal is 2 meV per atom lower, so this one may be unstable to a distortion that this supercell can't hold."]}, "run_times": {"this_property": ["Our DFT code, r²SCAN single point (9 atoms, 4×4×4 k-mesh): 6 s on 4 vCPUs (AMD EPYC).", "Our DFT code, HSE06 single point (9 atoms, 4×4×4 k-mesh): 11 s on 16 vCPUs (AMD EPYC).", "Our DFT code, r²SCAN single point with band energies (9 atoms, 5×5×5 k-mesh, bands at 4 k-points): 7 s on 4 vCPUs (AMD EPYC).", "Our DFT code, r²SCAN DFPT Γ-point phonons, permittivity and Born charges with their ground state (9 atoms, 5×5×5 k-mesh, further k-points of its own for the field's response): 17 s on 16 vCPUs (AMD EPYC).", "pydefect, finite-size charge corrections, 7 runs: 2 to 3 s each on 4 vCPUs, summing to 18 s.", "Our DFT code, r²SCAN relaxation of a supercell's atoms, to compare its spins, 4 runs (53 atoms, 1 k-point): from 41 s (2 steps) to 8.0 min (spin-polarised, 7 steps) on 4 vCPUs (Intel Xeon), summing to 13 min.", "Its runs, timed or not, include those on the perfect crystal, and any on an element, but not those behind its hull of competing phases."]}}